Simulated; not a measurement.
{"formula": "CdCr2S4", "space_group": "Fd-3m", "property": "electronic permittivity and Born charges", "method": {"name": "HSE06 perturbation theory, with the ions held, on the structure from r²SCAN, in its magnetic order", "program": "dft", "known_error": "In our tests of HSE06 on 15 magnetic insulators, beside four in which it gave no value or didn't finish, the electronic permittivity was typically 6% from the measured one, and no crystal's mean error was much over 10%, except in two compounds of Eu, whose values were 20 and 51% too high."}, "notes": ["The indices and the reflectance, at normal incidence, hold well below the gap and above the vibrations, and the polarisability is by Clausius and Mossotti's relation.", "Tensors have x along a and y in the plane of a and b, and a Born tensor is that of the atom at its site's listed position, with a row for each direction of the field.", "The structure's stability wasn't tested in HSE06.", "The remaining notes are on the crystal's structure and ground state.", "r²SCAN can choose the wrong magnetic order, or give one to a crystal that really has none."], "caution": "Some of these results are doubtful; see the notes after them.", "values": {"electronic_permittivity": 7.3, "refractive_index": 2.7, "principal_refractive_indices": [2.701, 2.701, 2.701], "birefringence": 0.0, "reflectance_below_the_gap": 0.211, "electronic_polarisability_Å3_per_formula_unit": 22.0, "electronic_permittivity_tensor": [[7.3, 0, 0], [0, 7.3, 0], [0, 0, 7.3]], "born_charges_e": [{"site": "Cd", "mean": 2.32}, {"site": "Cr", "mean": 2.31, "tensor": [[2.31, 0.78, 0.78], [0.78, 2.31, 0.78], [0.78, 0.78, 2.31]]}, {"site": "S", "mean": -1.73, "tensor": [[-1.73, 0.03, 0.03], [0.03, -1.73, 0.03], [0.03, 0.03, -1.73]]}]}, "measured": ["The measured electronic permittivity is about 7, at room temperature, by far-infrared reflectivity, on a single crystal (Rudolf et al., arXiv:0707.3776, 2007).", "Measured: electronic permittivity 7.6 (polycrystal, 295 K, far-infrared spectra).", "Measured: electronic permittivity 7 (normal cubic spinel, single crystal, 300 K, far-infrared reflectivity fit).", "Measured: refractive index 2.84 (spinel, at 10000 nm, 298 K, ellipsometry).", "Measured: refractive index 2.84 (polycrystal, at 10000 nm, hot-pressed).", "Measured: refractive index 2.97 (polycrystal, at 1500 nm, hot-pressed)."], "structure": {"origin_choice": 2, "cell": {"a": 10.284}, "sites": [["Cd", "8a", 0.125, 0.125, 0.125], ["Cr", "16d", 0.5, 0.5, 0.5], ["S", "32e", 0.2652, 0.2652, 0.2652]], "relaxed_in": "r²SCAN", "starting_structure": "a measured one from the Crystallography Open Database"}, "ground_state": {"method": "r²SCAN", "program": "dft", "energy_above_hull_meV_per_atom": 0, "magnetic_order": "ferromagnetic"}, "notes_on_the_results": {"notes": ["Where the gap without exact exchange is narrow or closed, as it is here, HSE06's electronic permittivity can be far off.", "The remaining notes are on the crystal's structure and ground state.", "The gap depends on the magnetic order: on the k-points of the final runs in r²SCAN, an order with opposed spins at +12.9 meV per Cr has a gap about 0.5 eV wider than the given order's.", "Without a U, the gap in r²SCAN of a compound with moments on an open d shell can be several times too narrow."]}, "run_times": {"this_property": ["HSE06 single point (14 atoms, 3×3×3 k-mesh, spin-polarised): 32 s on 16 vCPUs (Intel Xeon).", "HSE06 DFPT permittivity and Born charges with their ground state (14 atoms, 3×3×3 k-mesh, further k-points of its own for the field's response, spin-polarised): 4.8 min on 32 vCPUs (Intel Xeon).", "Together these used 2.7 vCPU-hours."]}}